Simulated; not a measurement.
{"formula": "FePO4", "space_group": "P3_121", "property": "magnetic ordering temperature, exchange couplings and magnons", "method": {"name": "r²SCAN+U (U = 2.5 eV on Fe) fit to collinear orders' energies, with a classical Monte Carlo", "program": "The DFT code and UppASD 6.0.2", "known_error": "On oxides and fluorides with a U it was mostly too low, and came within a quarter of the measured ordering temperature for 7 of 9 in our first test but only 1 of 11 in a second, where it gave 0.1 to 2 times the measured one, and it was far too high for a ferromagnetic iodide."}, "notes": ["These values belong to the calculated collinear order, which may well not be the real one, and another order would have others.", "The couplings are from the energies of collinear orders, with the relaxed crystal held. 14 runs were made, in cells of up to 36 atoms. The k-meshes have 24 to 50 points.", "The model leaves out anisotropy, which can hold a collinear order against a small gain.", "The Curie–Weiss temperature is much rougher than an ordering temperature, and can have the wrong sign where couplings compete.", "A coupling's neighbours are the number of such pairs that an atom of its first site has, on average.", "With the same couplings, quantum spins S would have mean-field and Curie–Weiss temperatures (S + 1)/S times as large as these classical ones.", "With a U the couplings and magnons may still be too strong. Classical spins order too low, which can hide that in the temperature.", "The remaining notes are on the crystal's structure and ground state.", "A real form can lie above another if it is made at high pressure or temperature. DFT can also misrank two forms, as r²SCAN puts rutile above anatase, and hcp Co above bcc.", "In our tests on oxides, the gap in r²SCAN with a U missed measured ones by 0.5 eV on average, and was about as often too wide as too narrow.", "r²SCAN+U can choose the wrong magnetic order, or give one to a crystal that really has none."], "caution": "Some of these results are doubtful; see the notes after them.", "values": {"neel_temperature_K": null, "mean_field_temperature_K": null, "curie_weiss_temperature_K": -80, "model_keeps_the_order": false, "magnon_bandwidth_meV": null, "mean_spins_with_what_they_induce_μB": {"Fe": 5.0}, "chief_couplings": [{"pair": "Fe–Fe", "distance_Å": 4.55, "neighbours": 4, "spins": "opposed", "J_meV": -1.06}, {"pair": "Fe–Fe", "distance_Å": 5.04, "neighbours": 4, "spins": "parallel", "J_meV": -1.08}, {"pair": "Fe–Fe", "distance_Å": 5.49, "neighbours": 2, "spins": "opposed", "J_meV": -1.92}, {"pair": "Fe–Fe", "distance_Å": 6.06, "neighbours": 2, "spins": "opposed", "J_meV": -4.04}, {"pair": "Fe–Fe", "distance_Å": 7.96, "neighbours": 4, "spins": "parallel", "J_meV": -0.02}]}, "measured": ["The measured magnetic order is antiferromagnetic, by neutron diffraction, on a powder, at low temperature (Battle et al., Journal of Physics C: Solid State Physics, 1982).", "The measured Néel temperature is 24 K, by susceptibility, neutrons and Mössbauer spectroscopy, on a powder (Battle et al., Journal of Physics C: Solid State Physics, 1982).", "A real order can be non-collinear, or repeat over a longer distance than any of the few arrangements that are calculated.", "Measured: Curie-Weiss temperature -60 K (trigonal)."], "structure": {"cell": {"a": 5.044, "c": 11.308}, "sites": [["Fe", "3a", 0.4571, 0, "1/3"], ["P", "3b", 0.455, 0, "5/6"], ["O", "6c", 0.0969, 0.6799, 0.2708], ["O", "6c", 0.1444, 0.7348, 0.7931]], "relaxed_in": "r²SCAN+U (U = 2.5 eV on Fe)", "starting_structure": "a measured one from the Crystallography Open Database"}, "ground_state": {"method": "r²SCAN+U", "program": "dft", "energy_above_hull_meV_per_atom": 16, "magnetic_order": "antiferromagnetic"}, "notes_on_the_results": {"notes": ["They are fitted to E = −Σ J e·e over pairs of unit vectors, so a positive J favours parallel spins. There are 7 couplings, out to 8.5 Å, which take in those of longer bonds. Of the couplings, 2 are too small to tell from none, and taken as none. The fit has no separate term for 3 bonds within that reach. The fit misses the energies by 0.01 meV per spin, where those energies span 16 meV per spin.", "All of one atom's couplings add up to: Fe +11.8 meV. In such a sum each counts as positive where it favours this order. In the model, parallel spins lie 16 meV per spin above this order, with the structure held.", "Cooled in UppASD, the model ends in a spiral or canted state, 0.09 meV per spin below this order. That gain is 1.5% of the cooled state's energy. In that state the Fe–Fe pairs at 4.55 Å that are opposed in this order have a mean cosine of +0.50, and the Fe–Fe pairs at 5.04 Å that are parallel in this order have a mean cosine of −0.50.", "In a classical Monte Carlo (UppASD) the cooled state orders at 26 K, against 46 K in mean field. Since that state isn't the collinear order that was calculated, neither of its temperatures is given as a value.", "The remaining notes are on the crystal's structure and ground state.", "The crystal lies 16 meV per atom above another structure of this formula, one from the Materials Project in space group P-1."]}, "run_times": {"this_property": ["r²SCAN+U single point, 4 runs (spin-polarised): from 19 s (18 atoms, 50 k-points) to 34 s (36 atoms, 25 k-points) on 4 vCPUs (AMD EPYC), summing to 1.8 min.", "r²SCAN+U single point, 10 runs (36 atoms, spin-polarised): from 13 s (25 k-points) to 27 s (24 k-points) on 16 vCPUs (AMD EPYC), summing to 3.3 min.", "UppASD, classical Heisenberg Monte Carlo temperature scan with the model's ground state (6 spins and 48 couplings per cell, supercells of some thousands of spins): 27 s on 16 vCPUs (Intel Xeon).", "Together these used 67 vCPU-minutes."]}}